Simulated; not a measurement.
{"material": "amorphous Sb₂₈Se₇₂", "nominal_atomic_percent": {"Sb": 28.0, "Se": 72.0}, "how_its_cells_were_made": "A learned potential (a NEP) cooled 6 melts of about 100 atoms (starting temperature 1200 K) at 0.7 K/ps, under 0.3 GPa, and another, PET-MAD, annealed them. VASP, in r²SCAN+rVV10 without spin, then relaxed each glass's atoms and volume at 0 K. The melts were cooled under a load, which was chosen to bring six trial glasses near their measured densities. So fast a quench leaves more disorder than a real glass has, and the composition may really crystallise or unmix.", "cell": "Number 4 of 6. One cell's values scatter about the glass's.", "atoms_in_the_cell": {"Sb": 28, "Se": 72}, "structure": {"method": "A learned potential's quench, last relaxed in r²SCAN+rVV10 by our DFT code.", "cubic_cell_side_angstrom": 14.607, "positions_angstrom": {"Sb": [[5.38, 11.66, 11.43], [4.09, 6.18, 10.06], [14.27, 11.75, 9.63], [8.45, 4.51, 2.68], [11.91, 0.33, 3.86], [10.48, 12.08, 9.07], [12.45, 2.8, 8.43], [11.77, 9.61, 12.32], [14.25, 5.77, 8.84], [0.26, 10.77, 1.17], [7.04, 11.71, 0.66], [13.6, 3.22, 4.87], [10.44, 6.71, 0.32], [6.44, 3.94, 8.72], [11.68, 2.22, 12.44], [12.95, 13.73, 12.97], [11.07, 11.08, 1.12], [3.85, 9.54, 2.67], [6.56, 7.35, 5.44], [0.32, 1.17, 0.95], [1.1, 11.59, 4.9], [6.98, 9.65, 8.62], [11.55, 5.8, 11.29], [6.76, 8.59, 13.55], [4.61, 14.38, 3.96], [10.2, 8.39, 6.55], [8.72, 11.9, 4.07], [5.33, 3.7, 4.89]], "Se": [[9.09, 2.48, 9.7], [9.0, 10.84, 7.22], [6.59, 5.78, 10.62], [1.18, 14.33, 7.51], [5.74, 9.62, 6.34], [2.59, 9.53, 5.03], [12.18, 5.16, 13.75], [3.62, 1.84, 5.23], [8.21, 4.67, 6.94], [2.94, 1.33, 1.19], [7.6, 10.34, 11.8], [12.77, 8.95, 14.59], [13.56, 7.41, 10.81], [0.16, 3.09, 7.23], [13.11, 12.79, 1.33], [3.48, 4.24, 13.26], [12.27, 10.21, 8.85], [13.03, 7.75, 3.24], [7.41, 2.57, 5.91], [1.77, 8.07, 1.73], [9.19, 3.17, 11.9], [3.56, 14.1, 14.45], [2.15, 4.36, 2.09], [4.03, 9.59, 10.45], [11.12, 0.51, 14.3], [13.36, 10.09, 3.32], [1.51, 6.59, 5.08], [1.91, 4.33, 4.45], [11.83, 5.32, 7.87], [13.8, 3.84, 10.54], [3.28, 10.83, 8.49], [4.13, 0.66, 12.47], [4.34, 5.29, 7.63], [3.03, 3.94, 10.94], [6.27, 1.54, 12.76], [7.9, 0.24, 9.72], [0.1, 3.81, 1.12], [4.83, 10.18, 14.33], [2.37, 12.74, 10.66], [0.17, 10.36, 11.83], [8.88, 8.08, 4.34], [11.67, 12.73, 5.43], [6.09, 13.74, 6.06], [6.21, 11.78, 3.13], [2.29, 0.2, 9.49], [9.35, 13.12, 1.84], [11.26, 2.18, 5.6], [11.18, 5.09, 2.81], [2.83, 13.04, 6.37], [8.25, 5.25, 0.19], [11.56, 2.93, 1.82], [13.81, 6.94, 5.3], [10.46, 11.71, 13.27], [11.56, 13.84, 7.52], [3.85, 6.53, 13.57], [1.87, 7.77, 13.99], [2.0, 12.29, 2.55], [8.22, 9.39, 0.98], [9.8, 7.67, 12.41], [5.07, 7.26, 3.28], [6.51, 0.89, 2.49], [7.8, 14.5, 11.99], [9.35, 2.08, 2.28], [0.13, 1.14, 12.98], [1.26, 12.15, 12.93], [1.08, 10.06, 8.17], [11.96, 0.26, 10.68], [8.69, 7.26, 8.22], [8.31, 14.07, 5.45], [5.78, 3.13, 2.31], [14.46, 0.82, 4.27], [6.17, 12.24, 9.01]]}}, "density": {"method": "The volume that VASP's r²SCAN+rVV10 gave after the learned potential's quench.", "known_error": "It was about 4% under the measured density in 32 chalcogenide glasses and films.", "g_per_cm3": 4.85}, "thermal_conductivity": {"method": "Calculated by the harmonic theory of Allen and Feldman, in r²SCAN+rVV10 without spin, by our plane-wave PAW DFT code. That relaxed the cell's atoms again at its volume, to 0.003 eV/Å, and found its force constants by perturbation theory, at 300 eV and Γ. They were interpolated to 4×4×4 wavevectors, with the long-ranged forces of the Born charges. A mode's diffusivity sums its couplings to the others by the heat flux, and we gave that sum's delta function a Gaussian's standard deviation of 0.34 meV, which is four spacings of the lower half of the modes. The modes have Bose–Einstein statistics, and the structure is frozen at every temperature. Anharmonicity, the long free paths of sound waves, any electrons' heat and a film's interfaces are left out.", "known_error": "It usually reads low, and it failed its check on changes. For about 35 chalcogenide glasses and films at room temperature, it gave a median of about 0.75 of the measured value, and 0.6 to 1.15 for eight in ten. Most bulk selenides read about 0.7, as did Ge₂Sb₂Te₅, the best-measured film, while one laboratory's films and two Te-rich glasses mostly read high. It followed the changes among bulk Ge–Ga–Se glasses, but among like tellurides it did worse than assuming none. Other temperatures are unchecked, and many such glasses soften or crystallise below 600 K.", "cautions": ["Some of these results are doubtful; see the notes after them."], "at_300_k_w_per_m_k": 0.151, "along_x_y_and_z_at_300_k_w_per_m_k": [0.147, 0.149, 0.158], "by_temperature_w_per_m_k": {"100 K": 0.137, "150 K": 0.146, "200 K": 0.149, "250 K": 0.151, "300 K": 0.151, "400 K": 0.152, "500 K": 0.153, "600 K": 0.153}, "notes_on_the_results": {"cautions": ["In this cell, some interpolated modes away from Γ are imaginary, and are left out.", "It had an imaginary mode of 2.6 cm⁻¹ at Γ, and was pushed along that and relaxed again."]}}, "run_times": ["r²SCAN+rVV10 relaxation, perturbation theory with a field and Allen–Feldman sums in our DFT code (100 atoms): 2,611 s on 16 vCPUs (AMD EPYC)."]}